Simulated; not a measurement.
{"material": "amorphous SiO₂/largely crystalline HfO₂ with an oxide layer of 75% Gd and 25% Ca", "family": "dipole layers between amorphous silica and largely crystalline hafnia", "design": {"dopant": "Gd", "codopant": "Ca", "share": 25}, "added_cations_1e14_per_cm2": {"Ca": 1.81, "Gd": 5.44}, "method": "Learned potentials made this structure. NEP89 quenched the two films, and PET-MAD relaxed them, and then, with every mass set to 25 u, melted the middle of the stack at 5000 K, held it at 3200 K for 4.5 ps, cooled it to 1400 K in 9 ps and then to 100 K, and relaxed it. r²SCAN in VASP at 420 eV (PAW, Γ point, dipole correction) then relaxed it for up to 12 steps, towards 0.12 eV/Å. Atoms tagged 0 stayed where the potentials put them, and those tagged 2 moved as one body. A threshold shift is the vacuum step of a blank, which is the same stack with a layer of HfO₂, less this stack's. The learned potential is poor for open 4f shells, so it melted Y in place of Gd, and only the DFT relaxation tells the two apart. There Gd is trivalent, with its 4f electrons held in the core, so their levels are left out of the gap. Our DFT code has no PAW file of Eu, Gd or Yb with 4f in the core, so VASP calculated these cells. The undoped ones are our DFT code's.", "check_against_measurements": "This method missed its check: for six elements, differences between mean shifts were 0.32 V off, where 0.25 was allowed and predicting no change gives 0.44. That supports a large change's direction, and not its size. The other quantities are unchecked. No measured shift was compared for Ca. Measured with Gd alone, in other stacks: about −0.35 V from a cap of unknown dose, though +0.11 V without the gate's silicon overlayer (Caraveo-Frescas et al., Applied Physics Letters, 2012).", "limits": "There is no silicon channel, gate metal or fixed charge, and the layer was put at the interface by hand. The potentials have no explicit long-range electrostatics. PET-MAD's energies favour large dipoles more than r²SCAN's do, so it probably exaggerates differences between layers. The slab's free faces can set its gap. The melt's height is fixed by an assumed volume for each oxide, which the added thickness mostly repeats.", "note": "This is one small glass. Its step scatters from glass to glass by 0.6 to 1.2 V, depending on the layer, so only the mean of many is a prediction. A state's shares are of its weight inside VASP's PAW spheres, and another division would give other shares.", "zero_of_the_shifts": "The blank only adds HfO₂ to HfO₂, which should shift nothing, yet its vacuum step lies 0.26 ± 0.05 V from that of the stack with no layer, for an unknown cause. So the zero of these shifts is unsure by about that much, and those from the blank were mostly more negative than the measured ones.", "threshold_shift_of_all_cells_V": {"mean": -0.67, "standard_error": 0.079, "cells": 127, "mean_from_the_stack_with_no_layer": -0.409}, "r2SCAN": {"vacuum_step_hafnia_less_silica_eV": -2.222, "slab_gap_eV": 3.829, "highest_filled_state_shares": {"Si": 0.0, "O": 0.94, "Hf": 0.02, "Ca": 0.0, "Gd": 0.03}, "lowest_empty_state_shares": {"Si": 0.0, "O": 0.14, "Hf": 0.86, "Ca": 0.0, "Gd": 0.0}, "threshold_shift_V": 0.714, "largest_force_left_eV_per_angstrom": 0.253, "dopants": {"Ca": {"effective_coordination_number": 4.27, "oxygen_bond_angstrom": 2.388, "share_of_its_oxygens_on_Si": 0.89, "share_of_its_oxygens_on_Hf": 0.33}, "Gd": {"effective_coordination_number": 5.53, "oxygen_bond_angstrom": 2.276, "share_of_its_oxygens_on_Si": 0.38, "share_of_its_oxygens_on_Hf": 0.66}}, "Si_O_Si_bridges": 41, "oxygens_on_one_Si": 14, "O_O_bonds": 0}, "structure_from_the_learned_potentials": {"cell_angstrom": [10.5, 10.5, 29.0], "elements": "Si O O O O O O Si O Si O O Si O Si Si O O O O O O O Si O Si Si Si O Si O O Si O Si O O O Si Si O O O O O O Si Si O O O O O O Si Si O O O O O Si Si O O O O Si O Si O Si O Hf Hf O Hf Hf Hf O O Hf Hf O O Hf Hf O Hf O O O O O O O Hf O Hf Hf O O O Hf O O O O O O Hf O O Hf O O O Hf O O O Hf O O O Hf O Hf O O O O O O O Hf Hf O Hf Hf O O O O Ca O O Gd Gd Gd O Gd Gd Gd O O O O O O O O Ca", "tags": "0001010101010001011001101010100111000001011010011110001100101100101111101222212122212212112121222111122122112211111112222221122111212121122121111111111111111111111", "positions_angstrom": [[4.192, 7.309, 6.161], [10.113, 2.678, 6.837], [5.676, 0.878, 5.039], [5.801, 1.434, 13.945], [7.445, 2.252, 6.545], [4.077, 5.03, 12.218], [2.158, 2.069, 6.316], [4.117, 9.234, 11.133], [2.629, 6.923, 5.934], [1.394, 1.359, 12.36], [1.363, 6.406, 8.262], [2.229, 5.696, 10.563], [7.486, 5.762, 8.496], [6.693, 7.176, 8.382], [5.198, 10.013, 5.858], [9.01, 0.203, 9.584], [8.448, 8.192, 6.295], [7.652, 5.116, 9.936], [8.297, 6.427, 12.077], [10.499, 6.681, 5.894], [5.989, 3.708, 5.171], [3.695, 3.458, 10.131], [0.909, 8.009, 10.426], [3.377, 1.341, 7.111], [0.872, 10.272, 12.082], [1.363, 6.176, 6.634], [10.47, 0.752, 16.444], [5.959, 2.256, 5.921], [2.776, 9.831, 10.413], [1.162, 3.162, 6.997], [6.44, 9.789, 6.879], [9.071, 3.894, 11.727], [1.022, 6.487, 9.844], [0.17, 10.377, 9.53], [8.837, 1.728, 7.142], [5.156, 6.067, 5.802], [8.263, 9.516, 8.698], [6.666, 4.734, 7.541], [5.213, 7.354, 8.999], [9.461, 3.284, 13.162], [4.788, 8.552, 5.255], [4.92, 10.398, 11.985], [4.73, 5.967, 9.739], [4.737, 2.256, 7.021], [8.619, 0.197, 11.122], [1.644, 3.34, 8.553], [6.424, 5.077, 5.947], [5.552, 10.33, 13.525], [9.612, 0.699, 15.127], [2.552, 1.492, 13.447], [1.797, 5.962, 14.619], [8.926, 6.031, 7.812], [8.643, 1.626, 8.749], [3.774, 10.405, 6.527], [6.873, 2.493, 14.69], [8.813, 5.34, 11.052], [4.245, 7.67, 7.759], [7.83, 5.786, 5.447], [5.137, 8.606, 10.024], [1.404, 4.589, 6.311], [10.022, 4.408, 14.138], [1.176, 9.597, 10.543], [8.938, 6.659, 6.302], [8.978, 0.225, 6.53], [10.492, 2.026, 12.854], [2.813, 1.052, 8.609], [10.169, 5.755, 10.272], [2.521, 2.421, 9.555], [1.783, 1.976, 10.916], [3.712, 5.066, 10.642], [7.173, 2.228, 16.223], [8.029, 9.513, 7.087], [5.977, 9.685, 18.19], [9.556, 1.442, 23.534], [4.308, 9.276, 22.433], [0.81, 7.837, 23.958], [6.057, 1.441, 23.535], [0.866, 2.73, 18.42], [9.556, 6.692, 23.533], [4.308, 9.942, 20.368], [2.558, 8.159, 22.141], [7.806, 9.279, 22.436], [2.558, 6.689, 23.53], [7.967, 1.334, 19.862], [0.804, 5.396, 23.9], [0.807, 4.025, 22.432], [2.466, 5.925, 16.523], [7.802, 5.398, 23.907], [2.501, 0.238, 19.797], [2.911, 6.914, 18.472], [7.808, 2.591, 23.96], [0.58, 6.622, 19.695], [6.058, 2.911, 22.145], [1.164, 1.919, 16.55], [7.809, 7.84, 23.961], [4.307, 7.837, 23.959], [7.806, 4.028, 22.434], [4.287, 4.61, 20.054], [6.204, 5.524, 19.798], [7.44, 8.248, 18.483], [9.695, 3.977, 18.303], [2.558, 2.909, 22.139], [4.305, 2.588, 23.959], [4.435, 8.229, 17.826], [7.802, 0.149, 23.909], [9.545, 0.19, 21.949], [7.677, 9.358, 20.291], [4.187, 4.878, 16.308], [0.81, 2.587, 23.958], [2.553, 0.185, 21.948], [2.301, 5.546, 19.842], [0.807, 9.866, 16.557], [8.056, 6.545, 19.327], [6.111, 0.354, 19.844], [0.859, 4.127, 20.321], [3.455, 7.625, 16.112], [9.659, 1.233, 17.832], [0.808, 9.275, 22.432], [9.556, 8.163, 22.145], [6.053, 0.188, 21.949], [0.804, 0.146, 23.902], [4.307, 4.026, 22.432], [2.554, 5.434, 21.947], [7.784, 4.217, 20.326], [9.261, 9.074, 18.3], [6.058, 6.689, 23.534], [6.051, 5.438, 21.947], [10.171, 6.294, 14.913], [0.868, 9.43, 20.187], [0.637, 1.387, 19.892], [4.308, 0.146, 23.904], [6.255, 7.385, 16.977], [6.058, 8.162, 22.145], [2.831, 1.959, 18.829], [9.545, 5.438, 21.948], [6.228, 5.539, 15.919], [9.518, 0.105, 19.724], [9.557, 2.913, 22.145], [2.558, 1.44, 23.532], [9.573, 5.282, 19.813], [4.307, 5.395, 23.903], [5.646, 6.598, 14.362], [5.686, 2.011, 18.888], [9.63, 8.019, 14.075], [2.696, 0.079, 15.434], [2.924, 9.606, 18.147], [6.071, 3.891, 14.546], [0.892, 8.32, 18.122], [7.499, 7.467, 13.674], [3.655, 6.801, 13.683], [0.463, 6.6, 16.748], [4.291, 3.42, 18.079], [9.177, 10.393, 13.208], [7.772, 2.76, 18.211], [4.508, 9.694, 14.54], [7.041, 9.643, 13.501], [3.623, 8.084, 12.107], [5.495, 7.328, 19.402], [8.148, 6.035, 15.386], [8.159, 2.42, 13.676], [6.306, 4.619, 17.965], [2.152, 4.435, 18.076], [4.317, 2.957, 13.013]]}, "structure_after_r2SCAN": {"cell_angstrom": [10.5, 10.5, 29.0], "elements": "Si O O O O O O Si O Si O O Si O Si Si O O O O O O O Si O Si Si Si O Si O O Si O Si O O O Si Si O O O O O O Si Si O O O O O O Si Si O O O O O Si Si O O O O Si O Si O Si O Hf Hf O Hf Hf Hf O O Hf Hf O O Hf Hf O Hf O O O O O O O Hf O Hf Hf O O O Hf O O O O O O Hf O O Hf O O O Hf O O O Hf O O O Hf O Hf O O O O O O O Hf Hf O Hf Hf O O O O Ca O O Gd Gd Gd O Gd Gd Gd O O O O O O O O Ca", "tags": "0001010101010001011001101010100111000001011010011110001100101100101111101222212122212212112121222111122122112211111112222221122111212121122121111111111111111111111", "positions_angstrom": [[4.192, 7.309, 6.161], [10.113, 2.678, 6.837], [5.676, 0.878, 5.039], [5.657, 1.132, 13.894], [7.445, 2.252, 6.545], [4.088, 4.91, 12.185], [2.158, 2.069, 6.316], [4.023, 9.124, 11.036], [2.629, 6.923, 5.934], [1.392, 1.157, 12.336], [1.363, 6.406, 8.262], [2.248, 5.671, 10.558], [7.486, 5.762, 8.496], [6.693, 7.176, 8.382], [5.198, 10.013, 5.858], [9.003, 0.203, 9.567], [8.448, 8.192, 6.295], [7.653, 5.097, 9.933], [8.484, 6.025, 12.212], [10.499, 6.681, 5.894], [5.989, 3.708, 5.171], [3.694, 3.42, 10.105], [0.74, 7.892, 10.392], [3.377, 1.341, 7.111], [0.906, 10.079, 12.005], [1.363, 6.176, 6.634], [10.338, 0.344, 16.294], [5.959, 2.256, 5.921], [2.711, 9.644, 10.22], [1.162, 3.162, 6.997], [6.44, 9.789, 6.879], [9.065, 3.534, 11.541], [0.995, 6.376, 9.83], [0.15, 10.343, 9.487], [8.837, 1.728, 7.142], [5.156, 6.067, 5.802], [8.263, 9.516, 8.698], [6.666, 4.734, 7.541], [5.213, 7.354, 8.999], [9.364, 2.941, 13.016], [4.788, 8.552, 5.255], [4.718, 10.316, 11.93], [4.745, 5.954, 9.733], [4.737, 2.256, 7.021], [8.598, 0.174, 11.094], [1.644, 3.34, 8.553], [6.424, 5.077, 5.947], [5.417, 10.059, 13.42], [9.375, 0.395, 15.06], [2.532, 1.264, 13.445], [1.657, 5.638, 14.444], [8.926, 6.031, 7.812], [8.643, 1.626, 8.749], [3.774, 10.405, 6.527], [6.776, 2.188, 14.513], [8.872, 5.06, 11.012], [4.245, 7.67, 7.759], [7.83, 5.786, 5.447], [5.173, 8.603, 10.009], [1.404, 4.589, 6.311], [9.86, 4.062, 14.026], [1.12, 9.463, 10.447], [8.938, 6.659, 6.302], [8.978, 0.225, 6.53], [10.465, 1.736, 12.834], [2.813, 1.052, 8.609], [10.215, 5.505, 10.233], [2.505, 2.396, 9.554], [1.833, 1.895, 10.947], [3.728, 5.032, 10.618], [6.993, 1.952, 16.064], [8.029, 9.513, 7.087], [5.866, 9.184, 18.02], [9.432, 0.912, 23.335], [4.184, 8.746, 22.234], [0.685, 7.307, 23.758], [5.933, 0.911, 23.335], [0.75, 2.248, 18.303], [9.432, 6.162, 23.334], [4.177, 9.391, 20.175], [2.434, 7.629, 21.941], [7.682, 8.749, 22.237], [2.433, 6.158, 23.331], [7.833, 0.78, 19.698], [0.68, 4.866, 23.7], [0.683, 3.495, 22.232], [2.344, 5.432, 16.323], [7.678, 4.868, 23.707], [2.372, -0.27, 19.626], [2.823, 6.399, 18.317], [7.684, 2.061, 23.761], [0.468, 6.096, 19.506], [5.933, 2.381, 21.945], [1.048, 1.495, 16.414], [7.684, 7.31, 23.761], [4.182, 7.307, 23.76], [7.681, 3.498, 22.235], [4.166, 4.088, 19.874], [6.079, 5.027, 19.621], [7.322, 7.74, 18.314], [9.604, 3.5, 18.147], [2.433, 2.379, 21.94], [4.181, 2.058, 23.759], [4.32, 7.738, 17.713], [7.678, -0.381, 23.709], [9.421, -0.341, 21.75], [7.551, 8.819, 20.113], [4.064, 4.42, 16.095], [0.685, 2.057, 23.759], [2.428, -0.346, 21.749], [2.187, 5.027, 19.645], [0.679, 9.46, 16.332], [7.935, 6.025, 19.124], [5.987, -0.166, 19.666], [0.745, 3.608, 20.142], [3.298, 7.178, 16.007], [9.557, 0.754, 17.718], [0.683, 8.745, 22.233], [9.432, 7.633, 21.946], [5.928, -0.342, 21.749], [0.68, -0.384, 23.702], [4.183, 3.496, 22.232], [2.43, 4.904, 21.748], [7.661, 3.712, 20.142], [9.14, 8.577, 18.126], [5.933, 6.159, 23.334], [5.927, 4.908, 21.748], [10.031, 5.936, 14.751], [0.752, 8.917, 20.004], [0.517, 0.863, 19.741], [4.183, -0.384, 23.705], [6.095, 6.918, 16.847], [5.934, 7.632, 21.946], [2.696, 1.45, 18.671], [9.42, 4.908, 21.748], [6.121, 5.095, 15.748], [9.4, -0.411, 19.55], [9.432, 2.383, 21.946], [2.433, 0.909, 23.332], [9.458, 4.803, 19.631], [4.182, 4.865, 23.704], [5.532, 6.26, 14.298], [5.551, 1.481, 18.727], [9.506, 7.745, 14.077], [2.637, -0.22, 15.414], [2.801, 9.146, 17.956], [6.032, 3.602, 14.278], [0.792, 7.832, 17.886], [7.374, 7.164, 13.601], [3.535, 6.698, 13.638], [0.336, 6.066, 16.598], [4.176, 2.909, 17.844], [9.117, 10.057, 13.113], [7.663, 2.301, 18.079], [4.42, 9.318, 14.43], [6.894, 9.358, 13.273], [3.563, 7.928, 11.963], [5.407, 6.839, 19.264], [8.028, 5.684, 15.29], [8.057, 2.07, 13.502], [6.162, 4.169, 17.801], [2.03, 3.939, 17.892], [4.286, 2.724, 12.761]]}, "run_times": ["melt and quench of 2 cells with the learned potential PET-MAD, 64 runs (163 atoms): 2,271 to 5,568 s each on 4 vCPUs (AMD EPYC, Intel Xeon).", "r²SCAN relaxation in VASP, 127 runs (163 atoms): 936 to 10,244 s each on 16 vCPUs (AMD EPYC, Intel Xeon).", "HSE06 single point in VASP, 4 runs (163 atoms): 1,462 to 2,427 s each on 16 vCPUs (AMD EPYC, Intel Xeon)."]}